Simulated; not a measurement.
{"material": "amorphous SiO₂/largely crystalline HfO₂ with an oxide layer of Ge", "family": "dipole layers between amorphous silica and largely crystalline hafnia", "design": {"dopant": "Ge", "codopant": null, "share": 50}, "added_cations_1e14_per_cm2": {"Ge": 7.26}, "method": "Learned potentials made this structure. NEP89 quenched the two films, and PET-MAD relaxed them, and then, with every mass set to 25 u, melted the middle of the stack at 5000 K, held it at 3200 K for 4.5 ps, cooled it to 1400 K in 9 ps and then to 100 K, and relaxed it. r²SCAN at 500 eV (PAW, Γ point, dipole correction) then relaxed it for up to 12 steps, towards 0.12 eV/Å. Atoms tagged 0 stayed where the potentials put them, and those tagged 2 moved as one body. The undoped stacks' and crystalline oxides' values were calculated beforehand in the DFT code, with the same PAW files. A threshold shift is the vacuum step of a blank, which is the same stack with a layer of HfO₂, less this stack's.", "check_against_measurements": "This method missed its check: for six elements, differences between mean shifts were 0.32 V off, where 0.25 was allowed and predicting no change gives 0.44. That supports a large change's direction, and not its size. The other quantities are unchecked. No measured shift was compared for Ge.", "limits": "There is no silicon channel, gate metal or fixed charge, and the layer was put at the interface by hand. The potentials have no explicit long-range electrostatics. PET-MAD's energies favour large dipoles more than r²SCAN's do, so it probably exaggerates differences between layers. The slab's free faces can set its gap. The melt's height is fixed by an assumed volume for each oxide, which the added thickness mostly repeats.", "note": "This is one small glass. Its step scatters from glass to glass by 0.6 to 1.2 V, depending on the layer, so only the mean of many is a prediction. A state's shares are as the DFT code divides it among the atoms, and another division would give other shares.", "zero_of_the_shifts": "The blank only adds HfO₂ to HfO₂, which should shift nothing, yet its vacuum step lies 0.26 ± 0.05 V from that of the stack with no layer, for an unknown cause. So the zero of these shifts is unsure by about that much, and those from the blank were mostly more negative than the measured ones.", "threshold_shift_of_all_cells_V": {"mean": 0.011, "standard_error": 0.078, "cells": 122, "mean_from_the_stack_with_no_layer": 0.277}, "r2SCAN": {"vacuum_step_hafnia_less_silica_eV": -1.486, "slab_gap_eV": 3.987, "highest_filled_state_shares": {"O": 0.95, "Si": 0.0, "Hf": 0.02, "Ge": 0.02}, "lowest_empty_state_shares": {"O": 0.6, "Si": 0.02, "Hf": 0.11, "Ge": 0.26}, "threshold_shift_V": 0.479, "largest_force_left_eV_per_angstrom": 0.073, "dopants": {"Ge": {"effective_coordination_number": 4.05, "oxygen_bond_angstrom": 1.765, "share_of_its_oxygens_on_Si": 0.24, "share_of_its_oxygens_on_Hf": 0.52}}, "Si_O_Si_bridges": 45, "oxygens_on_one_Si": 6, "O_O_bonds": 0}, "structure_from_the_learned_potentials": {"cell_angstrom": [10.5, 10.5, 29.0], "elements": "O Si O Si O O O O O O Si O Si O O O O Si O Si O O O Si O O Si O O O O Si Si Si O O Si O Si O O O O O O O Si Si Si O Si O Si Si O Si O O O O Si O Si Si O O O O O O Si O O Hf O O Hf Hf Hf Hf O Hf O O Hf O Hf Hf Hf Hf O Hf O O O Hf O O Hf Hf O O O O O O O O O O O Hf Hf O O O O O Hf O Hf Hf O Hf Hf O O O Hf O O O O O O O Hf O O O O O O O O O O O Ge Ge O O Ge O Ge O Ge O O Ge O O Ge O O O Ge O", "tags": "011100111010010010100100011001100000111000110001110100000111101111111011211212222112122221111221122112222122121211212221211211122221121111121211111111111111111111111111", "positions_angstrom": [[3.092, 1.121, 7.484], [0.512, 9.289, 10.334], [5.481, 5.805, 9.452], [6.721, 0.016, 10.353], [2.183, 6.984, 5.693], [3.866, 6.94, 7.734], [2.16, 1.997, 9.666], [9.962, 8.398, 9.432], [2.858, 0.316, 11.747], [9.058, 6.115, 8.402], [4.162, 9.85, 11.772], [5.565, 9.463, 7.326], [1.804, 0.98, 8.45], [9.827, 5.88, 12.4], [3.583, 2.873, 5.67], [0.832, 9.074, 6.332], [9.759, 1.912, 9.962], [8.568, 6.41, 6.892], [1.577, 10.026, 9.326], [7.041, 9.083, 7.888], [3.903, 4.361, 7.967], [0.895, 8.136, 11.443], [1.005, 6.893, 8.005], [4.42, 4.039, 6.453], [9.868, 6.897, 6.003], [3.616, 8.353, 11.437], [5.148, 3.049, 12.371], [9.535, 0.22, 5.324], [8.294, 2.97, 7.953], [1.041, 2.184, 11.96], [5.119, 10.452, 10.585], [8.001, 0.454, 5.856], [0.483, 0.132, 6.058], [3.167, 1.306, 5.879], [6.786, 10.088, 5.118], [8.024, 4.979, 6.269], [3.38, 6.762, 11.552], [7.394, 6.148, 11.297], [8.521, 5.069, 11.767], [7.524, 7.674, 7.134], [7.779, 2.079, 5.678], [0.487, 0.898, 7.505], [7.06, 9.193, 9.466], [7.944, 4.374, 13.132], [7.997, 10.326, 7.386], [5.934, 3.531, 6.66], [3.774, 6.914, 6.089], [8.37, 2.637, 9.554], [2.472, 1.813, 11.267], [0.36, 5.91, 10.236], [7.532, 3.424, 6.602], [4.812, 6.168, 12.006], [3.947, 5.738, 8.84], [5.308, 9.598, 5.729], [4.627, 8.132, 5.378], [0.841, 7.464, 6.481], [4.285, 0.281, 5.312], [5.904, 3.973, 11.297], [7.167, 1.53, 9.844], [10.362, 10.371, 11.32], [10.174, 1.456, 11.473], [4.343, 5.45, 5.625], [10.314, 6.848, 9.063], [5.915, 5.565, 10.982], [8.508, 3.964, 10.553], [2.089, 6.215, 12.418], [3.688, 2.759, 11.74], [3.018, 6.07, 10.097], [6.081, 1.778, 12.704], [1.712, 0.873, 5.247], [0.656, 6.543, 11.7], [2.601, 8.322, 16.488], [3.666, 3.126, 21.875], [4.154, 3.146, 19.754], [5.71, 1.359, 16.017], [8.866, 8.372, 23.829], [4.125, 6.836, 19.894], [10.163, 3.121, 23.458], [2.252, 8.373, 22.357], [4.915, 3.121, 23.459], [6.387, 10.121, 22.067], [6.053, 1.079, 17.908], [4.902, 1.23, 19.729], [8.916, 6.62, 21.872], [8.53, 10.124, 19.568], [8.866, 1.374, 23.829], [10.163, 6.62, 23.457], [10.164, 10.12, 23.458], [7.5, 1.371, 22.354], [3.35, 6.373, 16.415], [2.352, 8.358, 20.216], [1.578, 4.816, 18.549], [2.438, 1.376, 20.296], [8.915, 10.12, 21.872], [3.617, 8.374, 23.833], [6.482, 4.921, 17.953], [9.496, 5.619, 15.398], [3.617, 4.878, 23.834], [2.251, 4.874, 22.358], [3.584, 10.114, 19.76], [5.202, 5.123, 19.548], [0.808, 4.872, 23.88], [3.617, 1.374, 23.832], [8.867, 4.873, 23.83], [1.138, 6.623, 22.069], [5.006, 9.824, 13.14], [8.917, 3.122, 21.871], [6.06, 8.37, 23.878], [6.954, 9.573, 18.103], [6.388, 3.121, 22.069], [4.308, 10.344, 17.806], [4.914, 10.12, 23.459], [1.193, 8.192, 18.353], [7.74, 8.319, 20.292], [6.059, 1.371, 23.88], [7.251, 0.102, 14.429], [1.138, 3.122, 22.07], [1.138, 10.123, 22.069], [7.501, 4.871, 22.354], [7.586, 1.387, 20.228], [2.25, 1.373, 22.358], [8.972, 6.788, 19.782], [0.308, 6.323, 19.126], [7.5, 8.372, 22.354], [1.184, 1.587, 18.65], [5.485, 6.959, 17.551], [2.741, 3.037, 18.333], [3.666, 10.123, 21.874], [4.914, 6.621, 23.458], [6.387, 6.621, 22.067], [3.667, 6.624, 21.874], [7.978, 4.888, 20.119], [0.235, 1.955, 16.898], [0.809, 8.372, 23.882], [8.171, 1.081, 17.681], [9.955, 8.724, 19.242], [8.858, 2.97, 19.75], [2.698, 4.836, 20.254], [5.893, 3.049, 18.418], [0.809, 1.371, 23.882], [0.241, 3.478, 19.261], [6.059, 4.87, 23.88], [4.91, 8.581, 19.878], [1.842, 10.158, 18.336], [10.017, 1.09, 19.633], [2.805, 6.662, 18.398], [4.666, 4.685, 16.72], [8.662, 2.765, 15.164], [5.21, 4.844, 15.027], [9.058, 2.31, 16.799], [4.378, 6.32, 14.695], [4.888, 3.671, 13.843], [5.437, 0.153, 14.678], [6.889, 4.903, 15.66], [9.054, 6.974, 16.435], [7.711, 7.916, 15.82], [3.595, 9.726, 16.344], [8.155, 6.406, 17.921], [9.054, 1.768, 12.612], [6.436, 8.333, 16.965], [1.832, 5.213, 16.585], [7.57, 10.174, 11.677], [8.382, 4.437, 14.792], [3.552, 0.301, 15.019], [10.491, 7.828, 16.747], [5.281, 9.073, 15.782], [7.596, 0.866, 12.932], [8.406, 3.679, 17.804]]}, "structure_after_r2SCAN": {"cell_angstrom": [10.5, 10.5, 29.0], "elements": "O Si O Si O O O O O O Si O Si O O O O Si O Si O O O Si O O Si O O O O Si Si Si O O Si O Si O O O O O O O Si Si Si O Si O Si Si O Si O O O O Si O Si Si O O O O O O Si O O Hf O O Hf Hf Hf Hf O Hf O O Hf O Hf Hf Hf Hf O Hf O O O Hf O O Hf Hf O O O O O O O O O O O Hf Hf O O O O O Hf O Hf Hf O Hf Hf O O O Hf O O O O O O O Hf O O O O O O O O O O O Ge Ge O O Ge O Ge O Ge O O Ge O O Ge O O O Ge O", "tags": "011100111010010010100100011001100000111000110001110100000111101111111011211212222112122221111221122112222122121211212221211211122221121111121211111111111111111111111111", "positions_angstrom": [[3.092, 1.121, 7.484], [0.455, 9.301, 10.343], [5.46, 5.82, 9.487], [6.628, 0.037, 10.366], [2.183, 6.984, 5.693], [3.866, 6.94, 7.734], [2.094, 2.017, 9.664], [9.942, 8.404, 9.404], [2.748, 0.343, 11.749], [9.058, 6.115, 8.402], [4.045, 9.871, 11.783], [5.565, 9.463, 7.326], [1.804, 0.98, 8.45], [9.76, 5.844, 12.406], [3.583, 2.873, 5.67], [0.832, 9.074, 6.332], [9.64, 1.905, 10.014], [8.568, 6.41, 6.892], [1.545, 10.037, 9.351], [7.041, 9.083, 7.888], [3.903, 4.361, 7.967], [0.781, 8.137, 11.471], [1.005, 6.893, 8.005], [4.42, 4.039, 6.453], [9.868, 6.897, 6.003], [3.494, 8.384, 11.422], [4.977, 3.099, 12.43], [9.535, 0.22, 5.324], [8.294, 2.97, 7.953], [0.91, 2.18, 11.968], [5.026, 10.451, 10.606], [8.001, 0.454, 5.856], [0.483, 0.132, 6.058], [3.167, 1.306, 5.879], [6.786, 10.088, 5.118], [8.024, 4.979, 6.269], [3.302, 6.79, 11.543], [7.322, 6.158, 11.362], [8.426, 5.054, 11.822], [7.524, 7.674, 7.134], [7.779, 2.079, 5.678], [0.487, 0.898, 7.505], [7.022, 9.232, 9.47], [7.832, 4.371, 13.187], [7.997, 10.326, 7.386], [5.934, 3.531, 6.66], [3.774, 6.914, 6.089], [8.279, 2.644, 9.569], [2.344, 1.836, 11.278], [0.328, 5.913, 10.238], [7.532, 3.424, 6.602], [4.743, 6.254, 12.044], [3.947, 5.738, 8.84], [5.308, 9.598, 5.729], [4.627, 8.132, 5.378], [0.841, 7.464, 6.481], [4.285, 0.281, 5.312], [5.754, 4.026, 11.375], [7.058, 1.551, 9.838], [10.266, 10.363, 11.326], [10.035, 1.436, 11.526], [4.343, 5.45, 5.625], [10.308, 6.853, 9.058], [5.838, 5.604, 11.038], [8.38, 3.961, 10.592], [2.019, 6.216, 12.397], [3.533, 2.801, 11.773], [3.0, 6.077, 10.085], [5.926, 1.839, 12.741], [1.712, 0.873, 5.247], [0.574, 6.538, 11.71], [2.255, 8.357, 16.636], [3.219, 3.141, 22.062], [3.693, 3.141, 19.926], [5.392, 1.315, 16.138], [8.42, 8.388, 24.017], [3.654, 6.834, 20.076], [9.716, 3.137, 23.645], [1.805, 8.389, 22.544], [4.468, 3.137, 23.647], [5.94, 10.137, 22.255], [5.612, 1.089, 18.052], [4.458, 1.227, 19.892], [8.469, 6.636, 22.059], [8.084, 10.142, 19.761], [8.419, 1.39, 24.017], [9.716, 6.636, 23.645], [9.718, 10.136, 23.646], [7.053, 1.387, 22.541], [2.916, 6.376, 16.543], [1.91, 8.35, 20.401], [1.132, 4.844, 18.719], [2.009, 1.418, 20.476], [8.468, 10.136, 22.06], [3.17, 8.39, 24.02], [6.018, 4.923, 18.082], [9.12, 5.622, 15.551], [3.17, 4.894, 24.021], [1.804, 4.89, 22.545], [3.15, 10.128, 19.917], [4.746, 5.133, 19.683], [0.36, 4.887, 24.067], [3.17, 1.39, 24.02], [8.42, 4.889, 24.018], [0.691, 6.639, 22.256], [4.828, 9.848, 13.188], [8.47, 3.137, 22.059], [5.613, 8.386, 24.065], [6.5, 9.579, 18.3], [5.942, 3.137, 22.256], [3.847, 10.387, 17.916], [4.468, 10.136, 23.646], [0.762, 8.22, 18.54], [7.306, 8.334, 20.482], [5.612, 1.387, 24.068], [7.004, 0.153, 14.509], [0.691, 3.137, 22.258], [0.691, 10.139, 22.257], [7.054, 4.887, 22.542], [7.133, 1.411, 20.406], [1.803, 1.388, 22.546], [8.534, 6.804, 19.963], [-0.114, 6.357, 19.348], [7.053, 8.388, 22.542], [0.726, 1.609, 18.845], [5.093, 6.958, 17.669], [2.293, 3.064, 18.509], [3.219, 10.138, 22.062], [4.467, 6.636, 23.645], [5.94, 6.637, 22.255], [3.22, 6.64, 22.061], [7.539, 4.908, 20.315], [-0.231, 1.979, 17.097], [0.362, 8.388, 24.069], [7.732, 1.082, 17.856], [9.49, 8.742, 19.369], [8.406, 2.998, 19.933], [2.251, 4.861, 20.433], [5.402, 3.054, 18.544], [0.362, 1.386, 24.069], [-0.22, 3.516, 19.43], [5.612, 4.886, 24.067], [4.439, 8.581, 20.019], [1.385, 10.179, 18.576], [9.568, 1.124, 19.836], [2.382, 6.663, 18.538], [4.281, 4.696, 16.793], [8.227, 2.781, 15.318], [4.831, 4.904, 15.1], [8.591, 2.322, 16.961], [3.912, 6.327, 14.787], [4.674, 3.716, 13.898], [5.19, 0.134, 14.764], [6.515, 4.987, 15.707], [8.677, 6.954, 16.609], [7.389, 7.982, 16.022], [3.283, 9.726, 16.4], [7.754, 6.402, 18.087], [8.92, 1.725, 12.685], [6.072, 8.328, 17.136], [1.412, 5.207, 16.75], [7.419, 10.216, 11.731], [8.018, 4.455, 14.892], [3.285, 0.258, 15.039], [10.14, 7.77, 16.926], [4.978, 9.08, 15.905], [7.407, 0.892, 13.004], [7.924, 3.687, 17.965]]}, "run_times": ["melt and quench of 2 cells with the learned potential PET-MAD, 64 runs (168 atoms): 2,081 to 5,471 s each on 4 vCPUs (AMD EPYC, Intel Xeon).", "r²SCAN relaxation, 127 runs (168 atoms): 105 to 749 s each on 16 vCPUs (AMD EPYC, Intel Xeon).", "HSE06 single point, 4 runs (168 atoms): 431 to 1,491 s each on 16 vCPUs (AMD EPYC, Intel Xeon)."]}